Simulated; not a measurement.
{"formula": "Zr4NiCuP2", "space_group": "Pm", "property": "electric field gradients and quadrupole couplings", "method": {"name": "r²SCAN", "program": "our DFT code", "known_error": "In our tests on 74 crystals, none a known magnet or with a U, 83 quadrupole couplings lay typically 10% from the measured ones, but small ones can be far off, and in four salts with nearly degenerate d orbitals Fe's Mössbauer splittings were mostly 1.6 to 3 times too large."}, "notes": ["The gradients are for atoms at rest. Vzz is the tensor's principal value of largest size. A coupling is the size of eQVzz/h, for the isotope's tabulated quadrupole moment Q (Stone, IAEA, INDC(NDS)-0833, 2021). A site's number counts its element's sites in the structure's order.", "The gradient at Ni is less sure than the known error says. In our repeats of gradients over 0.3 × 10²¹ V/m² that passed our other checks, our DFT code's and VASP's sizes differed by over a quarter at 17 of 48 sites of Ni and 12 of 44 of Ir, against 4% of all others.", "The gradients are those of the magnetic state, whose order, uneven filling of the orbitals or slight distortion can give a site a gradient or an asymmetry that the structure's symmetry forbids. Where it makes a site's atoms differ, the largest is given. An NQR line leaves out the hyperfine field of that order, which would split it."], "caution": "Some of these results are doubtful; see the notes after them.", "structure": {"cell": {"a": 5.264, "b": 3.638, "c": 7.52, "beta": 110.16}, "sites": [["Zr", "1a", 0, 0, 0], ["Zr", "1a", 0.4927, 0, 0.4923], ["Zr", "1b", 0.0562, 0.5, 0.635], ["Zr", "1b", 0.5615, 0.5, 0.1458], ["Ni", "1a", 0.9245, 0, 0.3566], ["Cu", "1b", 0.6368, 0.5, 0.7821], ["P", "1a", 0.4168, 0, 0.858], ["P", "1b", 0.1348, 0.5, 0.2803]], "relaxed_in": "r²SCAN", "starting_structure": "a calculated one from the Open Quantum Materials Database"}, "values": {"sites": {"Zr1": {"Vzz_1e21_V_per_m2": 2.78, "asymmetry": 0.41, "isotope": "91Zr", "quadrupole_coupling_size_MHz": 11.8, "highest_NQR_line_MHz": 3.44}, "Zr2": {"Vzz_1e21_V_per_m2": -3.96, "asymmetry": 0.56, "isotope": "91Zr", "quadrupole_coupling_size_MHz": 16.8, "highest_NQR_line_MHz": 4.79}, "Zr3": {"Vzz_1e21_V_per_m2": 1.86, "asymmetry": 0.86, "isotope": "91Zr", "quadrupole_coupling_size_MHz": 7.93, "highest_NQR_line_MHz": 2.14}, "Zr4": {"Vzz_1e21_V_per_m2": -2.51, "asymmetry": 0.55, "isotope": "91Zr", "quadrupole_coupling_size_MHz": 10.7, "highest_NQR_line_MHz": 3.04}, "Ni": {"Vzz_1e21_V_per_m2": 1.78, "asymmetry": 0.86, "isotope": "61Ni", "quadrupole_coupling_size_MHz": 6.97, "highest_NQR_line_MHz": 3.89}, "Cu": {"Vzz_1e21_V_per_m2": 2.84, "asymmetry": 0.51, "Vzz_axis": "along b", "isotope": "63Cu", "quadrupole_coupling_size_MHz": 15.1, "highest_NQR_line_MHz": 7.88}, "P1": {"Vzz_1e21_V_per_m2": 1.11, "asymmetry": 0.83}, "P2": {"Vzz_1e21_V_per_m2": 0.93, "asymmetry": 0.12}}}, "ground_state": {"method": "r²SCAN", "program": "our DFT code", "energy_above_hull_meV_per_atom": 4, "magnetic_order": "ferromagnetic", "kind_of_order_is_decided_in_this_method": false}, "notes_on_the_results": {"notes": ["By Löwdin's projections, Cu's d orbitals hold 9.60 electrons, and dxy + dx²−y² − (dxz + dyz)/2 − dz² is 0.00, with z along the axis of Vzz. These counts move charge from anions to cations, so they compare only between sites with like neighbours, and to about 0.03 electron. A positive imbalance makes Vzz more positive, but uneven p orbitals, which aren't counted, often outweigh it.", "At Zr1, Zr2, Zr3, Zr4, Ni, P1 and P2, a coarser mesh of k-points may change the gradient by up to a quarter, or by 0.04 × 10²¹ V/m² where it is small.", "Where the asymmetry is near 1, Vzz's sign and axis say little.", "The remaining notes are on the crystal's structure and ground state.", "The magnetic order is undecided, since the lowest states are too close to rank with confidence. DFT often gives a metal weak moments that the real one lacks, so this one's may not be real."]}, "run_times": {"this_property": ["Our DFT code, r²SCAN single point with electric field gradients, 2 runs (8 atoms, spin-polarised): 2.9 min (1,350 k-points) and 6.5 min (3,024 k-points) on 16 vCPUs (AMD EPYC).", "Our DFT code, r²SCAN single point (8 atoms, 630 k-points, spin-polarised): 99 s on 16 vCPUs (AMD EPYC).", "Together these used 2.9 vCPU-hours."]}}